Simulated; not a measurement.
{"formula": "C24H24FeN6O2S2", "space_group": "P-1", "property": "magnetic ground state among collinear orders", "method": {"name": "r²SCAN+rVV10", "program": "dft", "known_error": "On insulators without a U in our tests, it told rightly whether a magnet has a net moment or is an antiferromagnet in 124 of 135, missed measured ordered moments by 0.4 μB on average, and gave an order to 9 of 22 that really have none. Its competing phases and elements may have used any of our builds. Put on one zero, their energies agreed within 0.13 meV per atom in nine of ten, but about one magnetic run in fifty ended in another state."}, "notes": ["The moments are spins alone, and a site's is that within a sphere whose radius is about 0.4 of its atom's shortest bond.", "Without a U, the gap in r²SCAN+rVV10 of a compound with moments on an open d shell can be several times too narrow."], "caution": "Some of these results are doubtful; see the notes after them.", "structure": {"cell": {"a": 7.671, "b": 8.907, "c": 9.193, "alpha": 100.9, "beta": 94.89, "gamma": 110.02}, "sites": [["N", "2i", 0.0824, 0.3819, 0.7696], ["N", "2i", 0.1752, 0.2334, 0.1633], ["N", "2i", 0.198, 0.0433, 0.8576], ["H", "2i", 0.0366, 0.7691, 0.1529], ["H", "2i", 0.0664, 0.1728, 0.3496], ["H", "2i", 0.0539, 0.2206, 0.5706], ["H", "2i", 0.1236, 0.5608, 0.9628], ["H", "2i", 0.299, 0.7919, 0.8546], ["H", "2i", 0.2958, 0.3154, -0.0119], ["H", "2i", 0.3279, 0.8276, 0.2402], ["H", "2i", 0.3573, 0.7336, 0.5943], ["H", "2i", 0.3372, 0.0323, 0.2602], ["H", "2i", 0.4022, 0.9347, 0.0983], ["H", "2i", 0.436, 0.6755, 0.4022], ["H", "2i", 0.4686, 0.6039, 0.1377], ["Fe", "1a", 0, 0, 0], ["C", "2i", 0.113, 0.3492, 0.6282], ["C", "2i", 0.1504, 0.538, 0.8483], ["C", "2i", 0.1571, 0.2724, 0.3079], ["C", "2i", 0.2137, 0.4701, 0.5575], ["C", "2i", 0.2505, 0.6669, 0.7885], ["C", "2i", 0.2384, 0.0392, 0.7361], ["C", "2i", 0.2444, 0.4302, 0.4008], ["C", "2i", 0.2823, 0.6325, 0.642], ["C", "2i", 0.2856, 0.3522, 0.1052], ["C", "2i", 0.3059, 0.9155, 0.1797], ["C", "2i", 0.3599, 0.5511, 0.3374], ["C", "2i", 0.3801, 0.5113, 0.1886], ["O", "2i", 0.1173, 0.8536, 0.1026], ["S", "2i", 0.2915, 0.0269, 0.5688]], "relaxed_in": "r²SCAN+rVV10", "starting_structure": "a measured one from the Crystallography Open Database"}, "values": {"magnetic_order": "ferromagnetic", "kind_of_order_is_decided_in_this_method": false, "net_moment_μB_per_formula_unit": 4.0, "magnetisation_T": 0.082, "site_moments_μB": {"Fe": 3.47}}, "ground_state": {"method": "r²SCAN+rVV10", "program": "dft", "energy_above_hull_meV_per_atom": 222}, "notes_on_the_results": {"notes": ["Its volume ends 8% smaller and its cell's a ends 8% shorter than in the measured structure from which it began. The calculation leaves out thermal and zero-point expansion.", "The magnetic order is undecided, since the lowest states are too close to rank with confidence. One of them has opposed spins and no net moment, and the values are for another. The spins lie 7.7 Å or more apart and hardly couple, so they would be paramagnetic at all but the lowest temperatures.", "This is the lowest state found from 13 collinear starts. With the full k-points, and relaxed only where that promised a gain, the best other state, in which the share of Fe–Fe pairs that are opposed is all at 7.67 Å, all at 8.91 Å and none at 9.19 Å, lies within 0.1 meV per Fe of it.", "Other spin states of Fe were relaxed from the one that is given, of a net 4 μB per Fe, with any net moment held. They kept its symmetry, so another distortion could lower them. The state without spin polarisation lies 239 meV per Fe higher. The state of 2 μB lies 542 meV per Fe higher."]}}